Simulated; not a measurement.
{"fragment": "CNH2", "formula": "CH2N", "face": "D0₂₃-ZrAl₃(110)", "about": "Part of a network of reactions for the thermal atomic layer deposition of ZrAl3 on itself. The slab was cut from the crystal at rev-vdW-DF2's lattice (a = 4.007, c = 17.296 Å), and is 8.6 Å thick, with its lowest 57% of atoms held and Al outermost. In rev-vdW-DF2 it had the lowest surface energy of 26 endings of 5 low-index faces that aren't polar, each in its smallest cell, at chemical potentials midway between those of the film's equilibria with its two neighbouring solids. In rev-vdW-DF2's tests of this slab with Cl, CO and an adatom, a finer k-mesh than the energies' moved an energy of adsorption by up to 0.03 eV (1.9%), a wider cell (where the site was the same) by 0.01 eV (0.7%), and more held layers by 0.05 eV (3.6%), where the percentages are of those energies' mean size. The film is taken to be this form of the crystal, though it may grow in another, or be amorphous.", "method": "Plane-wave PAW DFT. rev-vdW-DF2 made the structures and vibrations, from starts that learned potentials proposed, and r²SCAN+rVV10, optB88-vdW and RPBE are single points on those structures. optB88-vdW is close kin to rev-vdW-DF2, so their agreement shows little, and RPBE has no dispersion, so it binds large fragments too weakly. A star marks what is adsorbed. Each fragment is alone in its cell on a clean face, where a film that grows is crowded and rough. Energies are electronic, with no zero-point energy unless they say so. The slab is Al66Zr18, with its lowest 48 atoms held, in a cell of 1.47 nm² by 25 Å, with a dipole correction. Its k-mesh is 2×2 shifted for structures and 3×3 shifted for energies, which are extrapolated from a Gaussian smearing of 0.2 eV. Each energy had a search for lower electronic states. rev-vdW-DF2's also tested for a magnet, and the other methods have spin only where it found one. Free molecules and solids were relaxed in rev-vdW-DF2 too, in cells and meshes of their own, and each method has one cutoff for them and the slab. Atoms count as bonded within 1.22 times the sum of their covalent radii plus 0.1 Å, and hollows of different stacking aren't told apart. Wavenumbers are with the slab held still, so by the reduced mass the stretch of a bond to one of its atoms is too low, by up to about half where that atom is much the lighter.", "search": "The learned potential PET-MAD relaxed 40 starts, which were made by docking it at random sites. It then tried 16 changes to the lowest. Another learned potential relaxed 96 more starts. DFT relaxed 5 of the proposed structures.", "known_errors": ["Against 9 binding energies of H, O and small molecules on Ru, Rh and Ir, derived from measurements, the mean absolute error was 0.33 eV (29% of the mean size) in rev-vdW-DF2, 0.49 (43%) in r²SCAN+rVV10, 0.33 (29%) in optB88-vdW and 0.29 (25%) in RPBE. In rev-vdW-DF2, all of them were too strong. RPBE's error is mostly that of NH₃ and two alkanes, which it binds too weakly or not at all. In rev-vdW-DF2, 7 differences between them of over 0.2 eV (0.61 on average) were 25% off, and 100% had the right sign. So rev-vdW-DF2 missed our pass mark (0.2 eV and 25%, with differences under 50% off and 85% right in sign). Trends between faces are barely tested. No measured case had a halogen, a precursor or a large ligand, or was on Mo or a compound.", "A random 75 early fragments were searched again, about three times as hard and from another seed. In rev-vdW-DF2 that found a state over 0.1 eV lower (3% of a mean formation energy) in 6 of them, by at most 0.8 eV. The larger ones among them had had about 50 to 65 starts on PET-MAD, where later ones have 112."], "formation_energy_eV": {"reaction": "CH4(g) + NH3(g) → CNH2* + 2.5 H2(g)", "rev-vdW-DF2": 1.69, "r²SCAN+rVV10": 1.92, "optB88-vdW": 1.61, "RPBE": 2.18, "range": "0.57 eV, 31% of their mean size (0.31 eV without RPBE)", "signs": "agree"}, "in_rev-vdW-DF2": {"bonded": "C to 2 Al", "bonds_to_the_slab_Å": {"C1–Al(s)": [1.98, 1.98]}, "own_bonds_Å": {"C1–N2": 1.33, "N2–H3": 1.02, "N2–H4": 1.02}, "bader_charge_e": -1.1, "bader_charges_e": {"C1": -0.73, "N2": -1.12, "H3": 0.38, "H4": 0.38}, "work_function_eV": {"clean": 4.21, "with_it": 3.63}, "largest_move_of_a_slab_atom_Å": 0.18, "wavenumbers_cm-1": "27 178 325 361 527 571 603 1155 1345 1620 3339 3423", "poses_and_their_eV_above_it_on_the_structures_mesh": [["C to 2 Al and 1 Zr; N to 1 Zr", -0.05], ["C to 2 Al", 0.0], ["C to 3 Al and 1 Zr; N to 1 Al", 0.02], ["C to 2 Al and 2 Zr; N to 1 Al", 0.11], ["C to 2 Al and 1 Zr; N to 1 Al", 0.25]], "structure_Å": "C1 0.00 0.00 1.30; N2 0.01 0.00 2.62; H3 -0.59 -0.62 3.17; H4 0.61 0.61 3.17; Al(s) -1.10 -1.11 0.08; Al(s) 1.09 1.12 0.08"}, "run_times": ["a search for a fragment's poses with the learned potential PET-MAD (88 atoms): 276 s on 16 vCPUs (Intel Xeon).", "relaxations with a learned potential, and not DFT (88 atoms): 5 s on one shared H100.", "rev-vdW-DF2 relaxation of a slab, 6 runs (84 to 88 atoms): 34 to 174 s each on 16 vCPUs (AMD EPYC, Intel Xeon).", "rev-vdW-DF2 single point on a slab, with a search for lower electronic states, 4 runs (84 to 88 atoms): 63 to 842 s each on 16 vCPUs (AMD EPYC, Intel Xeon).", "r²SCAN+rVV10 single point on a slab, with a search for lower electronic states, 2 runs (84 to 88 atoms): 99 to 154 s each on 16 vCPUs (AMD EPYC).", "optB88-vdW single point on a slab, with a search for lower electronic states, 2 runs (84 to 88 atoms): 56 to 101 s each on 16 vCPUs (AMD EPYC, Intel Xeon).", "RPBE single point on a slab, with a search for lower electronic states, 2 runs (84 to 88 atoms): 31 to 112 s each on 16 vCPUs (AMD EPYC, Intel Xeon).", "rev-vdW-DF2 force constants of an adsorbate by finite differences in the DFT code (88 atoms): 886 s on 16 vCPUs (Intel Xeon)."]}